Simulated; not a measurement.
{"formula": "HfPt2Cu", "space_group": "Pmmn", "property": "orbital make-up of the electronic states", "method": {"name": "r²SCAN, with Löwdin's projections of the states", "program": "our DFT code", "known_error": "In our tests on 61 crystals, our DFT code and VASP agreed within 0.05 eV on a centre and 1 point on a share nine times in ten, but another choice of orbitals often changes a share by 10 to 60% of itself, and typically moves a centre by 0.1 eV, or by 0.3 for an early metal's d and 0.7 for a metal's p."}, "notes": ["Our DFT code projects the states on free atoms' orbitals, made orthogonal by Löwdin's method, and our own script averages over energy, so counts and shares are approximate.", "A shell's centre is the mean energy of the middle 80% of its filled states, over all its element's atoms, and its marks are the means around their 10% and 90% points. Its count includes its share of the bonds, so a formally empty shell has one too.", "Energies are from the Fermi level, and states are counted down to −12 eV, or −17 for Hf 5d. A shell may have gaps between its marks, so its centre is a mean and needn't be a level. Weight in a distant band can pull a mark far out, and the centre too.", "Densities of states are of both spins, and are converged to about 5%, except beside narrow peaks and in dips. Those at the Fermi level are averaged over about 0.1 eV, so beside a steep edge they take in its tail.", "The rest of the states lies in shells that aren't named, such as most elements' outer s, or in no orbital, as between the atoms. Most metals' empty p shells aren't projected on, so their neighbours' counts and shares take in part of that weight.", "These states are calculated without spin–orbit coupling, which would split Hf 5d and Pt 5d."], "structure": {"origin_choice": 2, "cell": {"a": 4.577, "b": 5.578, "c": 4.854}, "sites": [["Hf", "2a", 0.25, 0.25, 0.1625], ["Pt", "4e", 0.25, 0.0006, 0.6795], ["Cu", "2b", 0.25, 0.75, 0.1888]], "relaxed_in": "r²SCAN", "starting_structure": "a calculated one from the Alexandria database"}, "values": {"filled_shells": {"Hf 5d": {"electrons_per_atom": 3.0, "centre_eV": -3.37, "lower_mark_eV": -6.1, "upper_mark_eV": -0.5}, "Pt 5d": {"electrons_per_atom": 9.0, "centre_eV": -3.7, "lower_mark_eV": -5.7, "upper_mark_eV": -1.6}, "Cu 3d": {"electrons_per_atom": 9.7, "centre_eV": -2.91, "lower_mark_eV": -4.5, "upper_mark_eV": -1.7}}, "states_at_the_fermi_level_per_eV_per_atom": 0.37, "mean_states_per_eV_per_atom_in_ranges_from_the_fermi_level": {"−1.5 to 0 eV": 0.61, "−0.3 to 0 eV": 0.41, "0 to 0.3 eV": 0.31, "0 to 1.5 eV": 0.33}, "shares_at_the_fermi_level_percent": {"Hf 5d": 40, "Pt 5d": 21, "Cu 3d": 7, "the rest": 32}, "states_at_the_fermi_level_per_eV_per_atom_of_its_element": {"Hf 5d": 0.59, "Pt 5d": 0.16, "Cu 3d": 0.1}}, "ground_state": {"method": "r²SCAN", "program": "our DFT code", "energy_above_hull_meV_per_atom": 0, "magnetic_order": "none"}, "notes_on_the_results": {"notes": ["Within 1.5 eV of the Fermi level the density of states, per eV and atom and averaged over about 0.1 eV, is highest (1.54) at −1.40 eV. Within 1.5 eV of the Fermi level it is lowest (0.28) at +0.35 eV."]}, "run_times": {"this_property": ["Our DFT code, r²SCAN single point with density of states (8 atoms, 448 k-points, 2,352-point k-mesh for the density of states): 39 s on 16 vCPUs (Intel Xeon)."]}}